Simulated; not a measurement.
{"formula": "CaTe", "space_group": "Fm-3m", "property": "relaxed structure and ground state", "method": {"name": "PBE0", "program": "dft", "in_general": "The crystal is relaxed with density functional theory in a plane-wave PAW code, using PBE0, a hybrid functional with a quarter of exact exchange, with spin. DFT starts from a learned potential's guess (PET-MAD or PET-OMat) where that lies near the starting structure, and from the starting structure too where the guess goes far. A few collinear magnetic orders are tried wherever a moment survives, and the relaxation keeps the starting symmetry unless such an order lowers it. All this is at 0 K, for perfectly ordered crystals, without zero-point energy, spin–orbit coupling, a Hubbard U or long-range dispersion forces. Here r²SCAN relaxes each crystal first and searches its magnetic orders. PBE0 then relaxes it again on a coarser k-mesh, and its energy is corrected to the usual mesh by the change that r²SCAN shows between the two. In HSE06, where we tested it, that leaves an error of about 2 meV per atom in an insulator, and up to 20 in a metal. Where both functionals give a crystal no moments and a gap of over 0.15 eV, and r²SCAN shows that the coarser mesh displaces its structure, that is corrected in the same way.", "caveats": ["Spin–orbit coupling, which is left out, may narrow this gap. In our tests on 257 tellurides, pooled over methods from PBE and r²SCAN to hybrids and G₀W₀, it took 0.2 eV off the gap in the median, and up to 0.6."]}, "structure": {"cell": {"a": 6.381}, "sites": [["Ca", "4a", 0, 0, 0], ["Te", "4b", 0.5, 0.5, 0.5]], "relaxed_in": "PBE0", "starting_structure": "a measured one from the Crystallography Open Database", "before_relaxation": {"space_group": "Fm-3m", "cell": {"a": 6.345}, "sites": [["Ca", "4a", 0, 0, 0], ["Te", "4b", 0.5, 0.5, 0.5]]}}, "values": {"volume_Å3_per_atom": 32.48, "density_g_per_cm3": 4.29, "formation_energy_eV_per_atom": -1.872, "band_gap_eV": 2.99, "least_direct_gap_eV": 4.22, "magnetic_order": "none"}, "measured": ["Measured at an unlisted temperature: a = 6.345 Å (Wyckoff, Crystal Structures, volume 1, 1963; COD 9008608). The relaxed volume is 1.7% larger."], "notes_on_the_results": {"notes": ["Relaxed CaTe: space group Fm-3m, 2 atoms in the primitive cell, 32.48 Å³ per atom, 4.29 g/cm³", "Neighbours: Ca has 6 Te at 3.19 Å [CaTe₆ octahedron]. Te has 6 Ca at 3.19 Å.", "Formation energy: −1.872 eV per atom, from fcc Ca (space group Fm-3m) and trigonal Te (space group P3_121).", "Magnetism: no moments.", "r²SCAN had relaxed the crystal to 32.48 Å³ per atom.", "Band gap (PBE0): 2.99 eV, indirect, from Γ to X. The least direct gap is 4.22 eV, at X. Spin–orbit coupling, which is left out, may narrow this gap. In our tests on 257 tellurides, pooled over methods from PBE and r²SCAN to hybrids and G₀W₀, it took 0.2 eV off the gap in the median, and up to 0.6. On this structure r²SCAN's gap is 1.96 eV, and its least direct gap is 3.06 eV."]}, "run_times": {"this_calculation": ["r²SCAN single point, 4 runs (2 atoms): from 1 s (8×8×8 k-mesh) to 3 s (5×5×5 k-mesh, spin-polarised) on 4 vCPUs, summing to 6 s.", "r²SCAN relaxation (2 atoms, 5×5×5 k-mesh, 3 steps): 3 s on 4 vCPUs (Intel Xeon).", "PBE0 relaxation (2 atoms, 4×4×4 k-mesh, 2 steps): 7 s on 16 vCPUs (AMD EPYC).", "r²SCAN single point with band energies, 4 runs (2 atoms, 5×5×5 k-mesh): from 1 s (bands at 47 k-points) to 1 s (bands at 4 k-points) on 4 vCPUs (AMD EPYC), summing to 4 s.", "PBE0 single point with band energies (2 atoms, 5×5×5 k-mesh, bands at 1 k-point): 4 s on 16 vCPUs (AMD EPYC).", "Together these used 3.8 vCPU-minutes."]}}